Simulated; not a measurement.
{"formula": "Zr3Bi2", "space_group": "Pnma", "property": "electric field gradients and quadrupole couplings", "method": {"name": "r²SCAN+rVV10", "program": "dft", "known_error": "In our tests on 74 crystals, none a known magnet or with a U, 83 quadrupole couplings lay typically 10% from the measured ones, but small ones can be far off, and in four salts with nearly degenerate d orbitals Fe's Mössbauer splittings were mostly 1.6 to 3 times too large."}, "notes": ["The gradients are for atoms at rest. Vzz is the tensor's principal value of largest size. A coupling is the size of eQVzz/h, for the isotope's tabulated quadrupole moment Q (Stone, IAEA, INDC(NDS)-0833, 2021, and for Bi arXiv:2503.19488). A site's number counts its element's sites in the structure's order. The gradients are calculated with harder PAW data than usual, which can change the gradients at elements other than Bi by about a tenth.", "Spin–orbit coupling is left out, which can move the gradients at and beside Bi. In our tests it moved some heavy elements' by next to nothing, and Bi's in Bi₂Se₃ by over half."], "caution": "Some of these results are doubtful; see the notes after them.", "structure": {"cell": {"a": 11.514, "b": 4.015, "c": 10.735}, "sites": [["Zr", "4c", 0.0381, 0.25, 0.1184], ["Zr", "4c", 0.2023, 0.25, 0.7899], ["Zr", "4c", 0.3741, 0.25, 0.0831], ["Bi", "4c", 0.3, 0.25, 0.5001], ["Bi", "4c", 0.4575, 0.25, 0.8235]], "relaxed_in": "r²SCAN+rVV10", "starting_structure": "a calculated one from the Alexandria database"}, "values": {"sites": {"Zr1": {"Vzz_1e21_V_per_m2": -1.85, "asymmetry": 0.19, "isotope": "91Zr", "quadrupole_coupling_size_MHz": 7.87, "highest_NQR_line_MHz": 2.34}, "Zr2": {"Vzz_1e21_V_per_m2": 4.74, "asymmetry": 0.44, "isotope": "91Zr", "quadrupole_coupling_size_MHz": 20.2, "highest_NQR_line_MHz": 5.85}, "Zr3": {"Vzz_1e21_V_per_m2": -4.56, "asymmetry": 0.48, "isotope": "91Zr", "quadrupole_coupling_size_MHz": 19.4, "highest_NQR_line_MHz": 5.6}, "Bi1": {"Vzz_1e21_V_per_m2": 17.2, "asymmetry": 0.15, "isotope": "209Bi", "quadrupole_coupling_size_MHz": 175, "highest_NQR_line_MHz": 29.2}, "Bi2": {"Vzz_1e21_V_per_m2": -8.09, "asymmetry": 0.35, "Vzz_axis": "at 49° to its shortest bond (to Zr)", "isotope": "209Bi", "quadrupole_coupling_size_MHz": 82.5, "highest_NQR_line_MHz": 13.6}}}, "ground_state": {"method": "r²SCAN+rVV10", "program": "dft", "energy_above_hull_meV_per_atom": 37, "magnetic_order": "antiferromagnetic", "kind_of_order_is_decided_in_this_method": false}, "notes_on_the_results": {"notes": ["By Löwdin's projections, Bi1's p orbital along the axis of Vzz holds 1.21 electrons, and the two across it 1.24 each on average; Bi2's p orbital along the axis of Vzz holds 1.27 electrons, and the two across it 1.23 each on average. These counts move charge from anions to cations, so they compare only between sites with like neighbours, and to about 0.03 electron. In our tests an imbalance of under 0.2 electron followed the gradient poorly.", "At Zr1, Zr2 and Zr3, a coarser mesh of k-points may change the gradient by up to a quarter, or by 0.04 × 10²¹ V/m² where it is small.", "The gradients are those of the magnetic state, whose order, uneven filling of the orbitals or slight distortion can give a site a gradient or an asymmetry that the structure's symmetry forbids. Where it makes a site's atoms differ, the largest is given. Vzz runs from +16.6 to +17.2 at Bi1. An NQR line leaves out the hyperfine field of that order, which would split it.", "The remaining notes are on the crystal's structure and ground state.", "The magnetic order is undecided, since the lowest states are too close to rank with confidence. DFT often gives a metal weak moments that the real one lacks, so this one's may not be real."]}, "run_times": {"this_property": ["r²SCAN+rVV10 single point with electric field gradients, 2 runs (40 atoms, spin-polarised, 800 eV cutoff): 7.4 min (60 k-points) and 11 min (120 k-points) on 32 vCPUs.", "r²SCAN+rVV10 single point (40 atoms, 112 k-points, spin-polarised): 21 min on 16 vCPUs (Intel Xeon).", "Together these used 15 vCPU-hours."]}}